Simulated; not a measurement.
{"formula": "Ac2InCrS6", "space_group": "P2_1/c", "property": "orbital make-up of the electronic states", "method": {"name": "r²SCAN, with Löwdin's projections of the states", "program": "our DFT code", "known_error": "In our tests on 61 crystals, our DFT code and VASP agreed within 0.05 eV on a centre and 1 point on a share nine times in ten, but another choice of orbitals often changes a share by 10 to 60% of itself, and typically moves a centre by 0.1 eV, or by 0.3 for an early metal's d and 0.7 for a metal's p."}, "notes": ["Our DFT code projects the states on free atoms' orbitals, made orthogonal by Löwdin's method, and our own script averages over energy, so counts and shares are approximate.", "A shell's centre is the mean energy of the middle 80% of its filled states, over all its element's atoms, and its marks are the means around their 10% and 90% points. Its count includes its share of the bonds, so a formally empty shell has one too.", "Energies are from the valence-band top, and states are counted down to −12 eV, or −17 for In 5s, In 5p, Cr 3d, Ac 6d and S 3p. A shell may have gaps between its marks, so its centre is a mean and needn't be a level. Weight in a distant band can pull a mark far out, and the centre too.", "The shares of the highest filled and the lowest empty state are means over any states that are degenerate with them. Those within 0.3 eV can differ, since a flatter band nearby can outweigh that state.", "The rest of the states lies in shells that aren't named, such as most elements' outer s, or in no orbital, as between the atoms. Most metals' empty p shells aren't projected on, so their neighbours' counts and shares take in part of that weight.", "The d shell of Ac is wide enough to take in part of the neighbours' states, so its weight in the filled states can be too high.", "The f shell of Ac is empty in the free atom, so its count is mixed in from other states, and its weight in the filled states depends much on the projection.", "These states are calculated without spin–orbit coupling, which would split In 5p.", "The remaining notes are on the crystal's structure and ground state.", "r²SCAN can choose the wrong magnetic order, or give one to a crystal that really has none."], "caution": "The crystal's structure or ground state is in some doubt; see the notes after the results.", "structure": {"cell": {"a": 6.68, "b": 7.186, "c": 11.714, "beta": 124.63}, "sites": [["In", "2a", 0, 0, 0], ["Cr", "2d", 0.5, 0, 0.5], ["Ac", "4e", 0.279, 0.089, 0.7501], ["S", "4e", 0.1619, 0.0131, 0.2586], ["S", "4e", 0.2447, 0.684, 0.0453], ["S", "4e", 0.3689, 0.2025, 0.0481]], "relaxed_in": "r²SCAN", "starting_structure": "a calculated one from the Alexandria database"}, "values": {"filled_shells": {"In 5s": {"electrons_per_atom": 0.9, "centre_eV": -6.41, "lower_mark_eV": -12.4, "upper_mark_eV": -2.8}, "In 5p": {"electrons_per_atom": 1.5, "centre_eV": null, "lower_mark_eV": null, "upper_mark_eV": -1.7}, "Cr 3d": {"electrons_per_atom": 4.7, "centre_eV": -1.86, "lower_mark_eV": -4.3, "upper_mark_eV": -0.4}, "Ac 6d": {"electrons_per_atom": 1.7, "centre_eV": null, "lower_mark_eV": null, "upper_mark_eV": -0.9}, "Ac 5f": {"electrons_per_atom": 0.5, "centre_eV": -3.11, "lower_mark_eV": -11.4, "upper_mark_eV": -0.5}, "S 3p": {"electrons_per_atom": 4.7, "centre_eV": -1.92, "lower_mark_eV": -4.1, "upper_mark_eV": -0.4}}, "shares_within_0.3_eV_of_the_valence_band_top_percent": {"S 3p": 77, "Cr 3d": 16, "Ac 6d": 2, "Ac 5f": 2, "the rest": 3}, "shares_within_0.3_eV_of_the_conduction_band_bottom_percent": {"Cr 3d": 44, "S 3p": 26, "In 5s": 13, "Ac 6d": 4, "Ac 5f": 1, "In 5p": 1, "the rest": 11}, "shares_of_the_highest_filled_state_percent": {"S 3p": 96, "Ac 5f": 1, "Ac 6d": 1, "the rest": 2}, "shares_of_the_lowest_empty_state_percent": {"Cr 3d": 45, "S 3p": 20, "In 5s": 15, "Ac 6d": 7, "Ac 5f": 1, "the rest": 11}, "other_spins_edge_below_the_valence_band_top_eV": 0.02, "other_spins_edge_above_the_conduction_band_bottom_eV": 0.6, "top_and_bottom_have_opposite_spins": false}, "ground_state": {"method": "r²SCAN", "program": "our DFT code", "energy_above_hull_meV_per_atom": 14, "magnetic_order": "ferromagnetic"}, "notes_on_the_results": {"notes": ["Part of In 5p lies far down, among the s bands, which pull its lower mark down to −13.2 eV, and can pull its centre too, which comes out at −6.30 eV, so neither is given as a value.", "Part of Ac 6d lies far down, among the s bands, which pull its lower mark down to −11.9 eV, and can pull its centre too, which comes out at −3.96 eV, so neither is given as a value.", "The remaining notes are on the crystal's structure and ground state.", "Without a U, the gap in r²SCAN of a compound with moments on an open d shell can be several times too narrow."]}, "run_times": {"this_property": ["Our DFT code, r²SCAN single point with density of states (20 atoms, 48 k-points, 432-point k-mesh for the density of states, spin-polarised): 3.0 min on 16 vCPUs (Intel Xeon)."]}}